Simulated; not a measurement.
{"formula": "BiNiO(AsO4)", "space_group": "P-1", "property": "electronic permittivity and Born charges", "method": {"name": "HSE06 perturbation theory, with the ions held, on the structure from r²SCAN+U (U = 2.4 eV on Ni), in its magnetic order", "program": "dft", "known_error": "In our tests of HSE06 on 15 magnetic insulators, beside four in which it gave no value or didn't finish, the electronic permittivity was typically 6% from the measured one, and no crystal's mean error was much over 10%, except in two compounds of Eu, whose values were 20 and 51% too high."}, "notes": ["The indices and the reflectance, at normal incidence, hold well below the gap and above the vibrations, and the polarisability is by Clausius and Mossotti's relation. A single permittivity is a mean over directions, and the single index and the reflectance follow from the mean electronic permittivity. The principal indices are listed lowest first, and the birefringence is their spread.", "Tensors have x along a and y in the plane of a and b, and a Born tensor is that of the atom at its site's listed position, with a row for each direction of the field. An element's sites are numbered in the structure's order.", "The structure's stability wasn't tested in HSE06.", "The values leave out spin–orbit coupling.", "The remaining notes are on the crystal's structure and ground state.", "In our tests on oxides of divalent Mn or Ni, the gap in r²SCAN with a U was mostly too narrow, by up to 1.8 eV.", "With spin–orbit coupling a gap in r²SCAN+U is usually too narrow, so it needn't be nearer the real one than the gap without.", "r²SCAN+U can choose the wrong magnetic order, or give one to a crystal that really has none."], "caution": "Some of these results are doubtful; see the notes after them.", "structure": {"cell": {"a": 5.248, "b": 6.73, "c": 6.843, "alpha": 111.32, "beta": 107.17, "gamma": 95.77}, "sites": [["Bi", "2i", 0.0949, 0.2656, 0.0346], ["Ni", "2i", 0.3323, 0.8647, 0.7379], ["As", "2i", 0.3419, 0.3126, 0.6108], ["O", "2i", 0.0825, 0.2754, 0.3745], ["O", "2i", 0.2326, 0.1516, 0.7256], ["O", "2i", 0.2691, -0.0013, 0.0474], ["O", "2i", 0.3676, 0.7385, 0.4299], ["O", "2i", 0.416, 0.5817, 0.7966]], "relaxed_in": "r²SCAN+U (U = 2.4 eV on Ni)", "starting_structure": "a measured one from the Crystallography Open Database"}, "values": {"electronic_permittivity": 4.12, "refractive_index": 2.03, "principal_refractive_indices": [1.99, 2.015, 2.085], "birefringence": 0.095, "reflectance_below_the_gap": 0.116, "electronic_polarisability_Å3_per_formula_unit": 12.7, "electronic_permittivity_tensor": [[4.09, 0.18, -0.04], [0.18, 4.21, -0.02], [-0.04, -0.02, 4.06]], "born_charges_e": [{"site": "Bi", "mean": 4.18, "tensor": [[4.2, 0.75, -0.29], [1.04, 4.05, -0.18], [-0.44, 0.12, 4.28]]}, {"site": "Ni", "mean": 2.23, "tensor": [[2.54, -0.14, -0.16], [-0.31, 2.03, 0.17], [0.04, 0.18, 2.12]]}, {"site": "As", "mean": 3.81, "tensor": [[3.23, 0.61, 0.22], [0.21, 4.0, 0.14], [0.19, -0.49, 4.21]]}, {"site": "O1", "mean": -2.09, "tensor": [[-1.78, -0.26, -0.31], [-0.14, -1.3, 0.39], [-0.46, 0.67, -3.18]]}, {"site": "O2", "mean": -2.08, "tensor": [[-1.72, -0.46, 0.82], [-0.44, -2.31, 0.71], [0.98, 0.7, -2.2]]}, {"site": "O3", "mean": -2.25, "tensor": [[-2.4, -0.37, -0.17], [-0.18, -2.8, -0.3], [-0.24, -0.53, -1.54]]}, {"site": "O4", "mean": -1.74, "tensor": [[-2.01, 0.12, 0.26], [0.11, -1.32, -0.18], [0.33, -0.03, -1.9]]}, {"site": "O5", "mean": -2.07, "tensor": [[-2.07, -0.25, -0.36], [-0.29, -2.35, -0.75], [-0.4, -0.62, -1.79]]}]}, "ground_state": {"method": "r²SCAN+U", "program": "dft", "energy_above_hull_meV_per_atom": 0, "magnetic_order": "antiferromagnetic"}, "notes_on_the_results": {"notes": ["The field's k-mesh was a little too coarse. So HSE06's response is corrected by half of the change that PBEsol+U shows from that mesh to a converged one, since HSE06's electronic permittivity changed by about that share in our tests. Uncorrected, the mean electronic permittivity is 4.08.", "The remaining notes are on the crystal's structure and ground state.", "The ground state's band edges weren't searched for again with spin–orbit coupling, so its gap with that may be too wide."]}, "run_times": {"this_property": ["HSE06 single point (32 atoms, 8 k-points, spin-polarised): 48 s on 16 vCPUs (AMD EPYC).", "HSE06 DFPT permittivity and Born charges with their ground state (32 atoms, 8 k-points, spin-polarised): 37 min on 32 vCPUs (AMD EPYC).", "PBEsol+U single point, 2 runs (32 atoms, spin-polarised): 13 s (36 k-points) and 38 s (120 k-points) on 16 vCPUs (AMD EPYC).", "PBEsol+U single point with band energies, 3 runs (32 atoms, 120 k-points, spin-polarised): from 41 s (bands at 30 k-points) to 83 s (bands at 117 k-points) on 16 vCPUs (AMD EPYC), summing to 2.9 min.", "PBEsol+U DFPT permittivity and Born charges with their ground state (32 atoms, 8 k-points, spin-polarised): 3.5 min on 16 vCPUs (AMD EPYC).", "PBEsol+U DFPT permittivity and Born charges with their ground state (32 atoms, 36 k-points, 144-point k-mesh for the field's response in a reduced basis, spin-polarised): 11 min on 32 vCPUs (AMD EPYC).", "Together these used 28 vCPU-hours."]}}